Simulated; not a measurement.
{"material": "amorphous B₀.₈Hf₀.₂O₁.₆ on 4H-SiC", "family": "amorphous insulators on GaN and silicon carbide", "design": {"channel": "4H-SiC", "host": "B", "guest": "Hf", "share": 0.2, "nitrogen": 0}, "what": "band alignment of amorphous B₀.₈Hf₀.₂O₁.₆ on 4H-SiC(0001)", "method": "The line-up is the mean of 10 stacks in r²SCAN, and the insulator's edges are the median of 6 vibrating cells in dielectric-dependent PBE0. All were quenched with the learned potential PET-MAD. The channel's edges are HSE06's, with spin–orbit coupling. The code is our DFT code, but for the channel's lattice and spin–orbit shift and the permittivity, which are VASP's. The interfaces are abrupt, with no interlayer. A stack has a gap if r²SCAN gives it over 0.3 eV at its one k-point. The others are averaged in, and the barriers are unsound if they are the majority. The optical permittivity is from r²SCAN in VASP.", "check_against_measurements": {"summary": "Barriers for holes were compared with 18 photoemission values from three groups, mostly of simple oxides on GaN. A change of insulator within one group's values was 0.63 eV off, against 1.03 eV for predicting no change, but among the metal oxides alone it was hardly better than predicting no change. Barriers for electrons failed the same check (1.6 eV off, no better than no change), and oxynitrides, the interface's own dipole and the other properties are unchecked.", "properties": {"barrier for holes": {"bar": "missed, with an error in a change of 0.63 eV, where 0.5 was allowed and predicting no change gives 1.03", "least_change_taken_as_resolved": "0.65 eV"}}, "failed": {"barrier for electrons": "an error in a change of 1.63 eV, against a bar of 0.50 and 1.60 for predicting no change"}}, "known_limit": "Against 12 measured cases on GaN and SiC, ten of this method's conduction edges were within about 0.8 eV, as often high as low. MgO's was about 3 eV too low, and that of an oxide of Al and Ti 1.5 eV too high. So a change in the barrier for electrons between insulators was no better than predicting none.", "caveats": ["By our own rule, a cell is partly crystallised if its cations' strongest Bragg peak is over half a perfect crystal's. Glassy ones have 0.15 to 0.4 of it, and some lie between.", "The hybrid's gaps of these glasses can miss those of real films by about 2 eV either way. Silica's is 9.9 eV against a measured 8.9 (Afanas'ev and Stesmans, 2000), and MgO's barriers on GaN are 2.3 eV for holes and 0.1 for electrons, against a measured 1.2 and 2.8 (Supardan and colleagues, 2019)."], "percent_of_stacks_with_a_gap": 100.0, "channel_gap_ev": 3.137, "values": {"electron_barrier_ev": 2.466, "hole_barrier_ev": 3.433, "insulator_gap_ev": 9.036, "density_g_cm3": 3.179, "optical_permittivity": 2.366}, "standard_errors_of_sampling": {"electron_barrier_ev": 0.186, "hole_barrier_ev": 0.187, "insulator_gap_ev": 0.095, "density_g_cm3": 0.043, "optical_permittivity": 0.021}, "partly_crystallised_but_counted_with_the_rest": {"stacks": "0 of 10", "cells_of_the_glass": "0 of 6"}, "definitions": "The barrier for holes is the channel's valence edge less the insulator's, and that for electrons is the insulator's conduction edge less the channel's. By our own rule, the glass's valence edge passes over one filled level for every 20 anions, which in oxides usually puts it 0.2 to 0.7 eV under the highest, and with nitrogen can put it further. Its conduction edge passes over up to as many empty levels that are spread over fewer than ten atoms.", "run_times": ["r²SCAN and HSE06 on the channel's crystal in our DFT code (8 atoms): 8 s on 16 vCPUs (Intel Xeon).", "melt, quench and vibrations of the glass with PET-MAD, 6 runs (117 atoms): 2,475 to 3,810 s each on 4 vCPUs (AMD EPYC).", "r²SCAN relaxation of the glass in our DFT code, 6 runs (117 atoms): 193 to 796 s each on 16 vCPUs (AMD EPYC).", "levels of the glass in our DFT code, once with HSE06 and twice with dielectric-dependent PBE0, 6 runs (117 atoms): 282 to 565 s each on 16 vCPUs (AMD EPYC, Intel Xeon).", "melt and quench of the insulator on the channel with PET-MAD, 10 runs (297 atoms): 1,082 to 5,995 s each on 16 vCPUs (AMD EPYC).", "r²SCAN relaxation of the stack in our DFT code, 10 runs (393 atoms): 210 to 457 s each on 16 vCPUs (AMD EPYC, Intel Xeon)."]}